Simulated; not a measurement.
{"formula": "Rb6Au2OCl2", "space_group": "C2/m", "property": "Mössbauer parameters", "of": {"nucleus": "197Au"}, "method": {"name": "r²SCAN+rVV10", "program": "dft", "known_error": "Those of linear gold(I) were 11 to 38% too small, and those of square-planar gold(III) up to 1.9 mm/s off, most of all where the measured one is near zero."}, "notes": ["Spin–orbit coupling is left out, which can move the gradients at and beside Au. In our tests it moved some heavy elements' by next to nothing, and Bi's in Bi₂Se₃ by over half.", "The line was fitted to shifts from −1.47 to +2.45 mm/s, so one outside that range may be further off.", "The remaining notes are on the crystal's structure and ground state.", "In our tests on compounds of Rh, Ir, Pd, Pt or Au with oxygen or a halogen, the gap in r²SCAN+rVV10 was typically 30 to 50% narrower than HSE06's, which may itself be too wide."], "values": {"sites": {"Au": {"isomer_shift_mm_per_s": null, "quadrupole_splitting_mm_per_s": -0.36, "Vzz_1e21_V_per_m2": -3.19, "asymmetry": 0.56, "Vzz_axis": "at 53° to its shortest bond (to Rb)"}}}, "structure": {"cell": {"a": 8.058, "b": 13.209, "c": 8.183, "beta": 108.73}, "sites": [["Rb", "4i", 0.2017, 0, 0.289], ["Rb", "8j", 0.211, 0.1495, 0.7034], ["Au", "4g", 0, 0.1883, 0], ["O", "2c", 0, 0, 0.5], ["Cl", "4h", 0, 0.3416, 0.5]], "relaxed_in": "r²SCAN+rVV10", "starting_structure": "a calculated one from the Alexandria database"}, "ground_state": {"method": "r²SCAN+rVV10", "program": "dft", "energy_above_hull_meV_per_atom": 72, "magnetic_order": "none"}, "notes_on_the_results": {"notes": ["The parameters are for atoms at rest. Velocities are for the γ ray of 77.3 keV. The splitting has the sign of eQVzz, for the ground level's tabulated quadrupole moment Q of +547 mb (Stone, IAEA, INDC(NDS)-0833, 2021).", "At Au the isomer shift comes out as +8.36 mm/s.", "By Löwdin's projections in the DFT code, Au's d orbitals hold 9.96 electrons, and dxy + dx²−y² − (dxz + dyz)/2 − dz² is 0.00, with z along the axis of Vzz. These counts move charge from anions to cations, so they compare only between sites with like neighbours, and to about 0.03 electron. A positive imbalance makes Vzz more positive, but uneven p orbitals, which aren't counted, often outweigh it.", "The isomer shift is against a source in Pt, from the density at the nucleus by a straight line that is fitted to the measured shifts of 12 sites. It misses those by nearly a fifth of their range, so the shift isn't given as a value."]}, "run_times": {"this_property": ["r²SCAN+rVV10 single point with electric field gradients (11 atoms, 100 k-points): 34 s on 4 vCPUs (Intel Xeon).", "r²SCAN+rVV10 single point (11 atoms, 100 k-points): 21 s on 16 vCPUs (Intel Xeon).", "Together these used 7.9 vCPU-minutes."]}}